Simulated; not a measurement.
{"formula": "Y3Au2", "space_group": "P4/mbm", "property": "electron–phonon coupling and superconductivity", "method": {"name": "An attempt at harmonic phonons and their coupling to the electrons by linear response in r²SCAN, without spin–orbit coupling, and then at the isotropic Eliashberg equations, with an assumed μ* of 0.13, the conventional value (arXiv:cond-mat/9604124), which we take at the phonons' root mean square energy", "program": "dft", "known_error": "In our tests, several metals that have been made had an imaginary phonon in PBEsol, and of the 48 that didn't, three had one in r²SCAN."}, "notes": ["The DFT code relaxed the crystal again in r²SCAN, where its volume is the same. Linear response gave its harmonic phonons and their coupling to the electrons, on a mesh that stands for a supercell 11 Å wide. The electrons' smearing of 0.4 eV, with which the phonons were calculated, can hide a weak charge-density wave. For the sums over the Fermi surface, the phonons and their coupling were interpolated onto a much denser mesh.", "Spin fluctuations are left out, and if they are strong here they would lower the transition, or remove it. Spin–orbit coupling is left out, which may matter with Au."], "caution": "Some of these results are doubtful; see the notes after them.", "values": {"electron_phonon_coupling_lambda": null, "superconducting_temperature_K": null}, "structure": {"cell": {"a": 8.124, "c": 3.829}, "sites": [["Y", "2a", 0, 0, 0], ["Y", "4h", 0.1614, 0.6614, 0.5], ["Au", "4g", 0.3657, 0.8657, 0]], "relaxed_in": "r²SCAN", "starting_structure": "a measured one from the Crystallography Open Database"}, "ground_state": {"method": "r²SCAN", "program": "dft", "energy_above_hull_meV_per_atom": 48, "magnetic_order": "none"}, "notes_on_the_results": {"notes": ["No value is given. In r²SCAN it has an imaginary harmonic phonon, of 3.8i meV at q = (0.5, 0.5, 0) in the reciprocal axes of the cell that is given. The crystal may distort, or be held by its atoms' own motion, or the functional may be wrong. A mode this small can also come from too few k-points. Over the two modes of that frequency, Y has 94% of the atoms' mean square displacement. That displacement is 100% in the plane of a and b. Of the mean square motion between Y and its nearest neighbours (Au), 28% is along the bonds and the rest across them. There were 2 runs, in which the phonons' mesh, the k-points and the Fermi surface's mesh stood for supercells of the following widths. At 11, 33 and 89 Å, some phonons came out imaginary between the calculated wavevectors, and λ was 0.63. At 14, 28 and 110 Å, a calculated phonon was imaginary, at 3.8i meV. The last run that gave numbers is the one at 11, 33 and 89 Å.", "The run's numbers follow all the same. They may be far off.", "Coupling: λ = 0.63, with 0.96 states per eV per atom at r²SCAN's Fermi level. The density of states is averaged over much less than 0.1 eV, and a mean over that range differs from it. The phonons that couple have a logarithmic mean of 8.0 meV and a root mean square of 10.4 meV, so λ⟨ω²⟩ = 69 meV². That product goes inversely as the mass of the atoms that move, so it weighs light atoms most, and compares the strength of scattering only between crystals of like masses. The highest phonon is 19.7 meV.", "Phonons under 8.6 meV give half of λ. By wavevector, the 38% of the zone that couples most strongly gives half. The three lowest of the 30 branches give 28%. By the atoms that move, Y gives 0.35 and Au gives 0.28.", "Transition: the isotropic Eliashberg equations give 1.6 K with an assumed repulsion of μ* = 0.13 at the phonons' root mean square energy, 2.3 K with 0.10 and 1.0 K with 0.16. McMillan's formula gives 1.8 K, and Allen and Dynes's 1.8 K.", "The anisotropic equations, which let the gap vary over the Fermi surface as it can in a clean crystal, and follow the density of states away from the Fermi level, give 1.6 K. At a quarter of that temperature, the middle 90% of the states at the Fermi level have gaps of 0.19 to 0.28 meV, a spread of 40% of their mean.", "The coupling makes the electrons 1 + λ = 1.63 times as heavy, and with that their heat capacity over the temperature is γ = 18.55 mJ/(mol K²) per formula unit. The bands alone give a plasma energy of E = 2.1 eV and a Fermi speed of v = 0.21 × 10⁶ m/s, in the mean over directions. Without defects, the London penetration depth is then ħc√(1 + λ)/E = 118 nm. Mitrović's fit gives a superconducting gap of Δ = 0.24 meV for the isotropic transition, and so a coherence length of ħv/(πΔ(1 + λ)) = 114 nm.", "With an eighth of the points on the mesh for the Fermi surface, λ comes out within 1%, and the transition within 0.1 K. The full mesh's density of states is within 3% of the converged one. These numbers are from the run at 11, 33 and 89 Å. At q = (0.5, 0, 0), q = (0.5, 0, 0.5), q = (0.5, 0.5, 0) and q = (0.5, 0.5, 0.5) in the reciprocal axes of the cell that is given, where a distortion would double the primitive cell, the phonons are merely interpolated, so an instability there could be missed. The usual correction of the interpolated phonons, from a finer mesh of k-points, couldn't be had, so they are interpolated plainly, which can put λ a fifth or more off."]}, "run_times": {"this_property": ["r²SCAN single point, 2 runs (10 atoms): 7 s (32 k-points) and 15 s (350 k-points) on 4 vCPUs (AMD EPYC).", "r²SCAN relaxation (10 atoms, 160 k-points, 3 steps): 8 s on 16 vCPUs (AMD EPYC).", "r²SCAN DFPT electron–phonon coupling with its ground state, Boltzmann resistivity and Eliashberg equations (10 atoms, 108 k-points, 4-point q-mesh, 2,048-point fine k- and q-mesh): 41 min on 60 vCPUs (Intel Xeon).", "r²SCAN DFPT electron–phonon coupling with its ground state, Boltzmann resistivity and Eliashberg equations, stopped early after an imaginary phonon (10 atoms, 64 k-points, 8-point q-mesh): 79 s on 60 vCPUs (Intel Xeon).", "Together these used 42 vCPU-hours."]}}